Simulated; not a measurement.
{"formula": "Cu3TaTe3Se", "space_group": "R3m", "property": "piezoelectric response", "method": {"name": "r²SCAN+rVV10, from the Berry phases and stresses of strained cells, the Born charges and the vibrations at Γ, at 0 K, with the response to a field in r²SCAN", "program": "dft", "known_error": "In our tests of r²SCAN on three crystals like wurtzite, d₃₃ was 2 to 20% from the measured one, and a soft crystal's coefficients, or those whose electrons' and atoms' parts largely cancel, can be much further off."}, "notes": ["The coefficients are the independent ones of one domain, in Voigt's notation, with x along a and y in the plane of a and b. e is for a held strain, and d for a free crystal. Both change sign in the inverted crystal.", "The values leave out spin–orbit coupling.", "The remaining notes are on the crystal's structure and ground state.", "r²SCAN+rVV10 puts Cu's and Ag's filled d levels too high, so such a compound's gap is typically 0.6 to 1.1 eV too narrow, and can close."], "caution": "Some of these results are doubtful; see the notes after them.", "values": {"largest_longitudinal_e_C_per_m2": 0.18, "largest_longitudinal_d_pC_per_N": 3.2, "largest_shear_d_pC_per_N": 4.4, "size_of_hydrostatic_d_pC_per_N": 1.6, "largest_longitudinal_g_mV_m_per_N": 43.2, "largest_thickness_coupling_k2_percent": 0.6, "largest_shear_thickness_coupling_k2_percent": 0.6, "largest_clamped_film_e31f_C_per_m2": 0.14, "largest_harvesting_figure_GPa": 0.26, "e_C_per_m2": {"e15": 0.08, "e22": 0.06, "e31": 0.02, "e33": -0.18}, "d_pC_per_N": {"d15": 3.2, "d22": 1.2, "d31": 0.8, "d33": -3.2}, "elastic_constants_GPa": {"C11": 78.5, "C12": 25.2, "C13": 20.1, "C33": 65.5, "C44": 23.9, "C14": 0.7}}, "structure": {"cell": {"a": 8.21, "c": 10.213}, "sites": [["Cu", "9b", 0.1645, 0.8355, 0], ["Ta", "3a", 0, 0, 0.1674], ["Te", "9b", 0.1757, 0.8243, 0.2537], ["Se", "3a", 0, 0, 0.9283]], "relaxed_in": "r²SCAN+rVV10", "starting_structure": "a guess, made by putting other elements into another crystal's structure, and relaxing or resizing it with learned potentials"}, "ground_state": {"method": "r²SCAN+rVV10", "program": "dft", "energy_above_hull_meV_per_atom": 2, "magnetic_order": "none"}, "notes_on_the_results": {"notes": ["The longitudinal e is largest in size along c, at −0.18 C/m². Of that, +0.11 comes from the electrons with the atoms held, and −0.29 from the atoms' shifts, to which the vibration at 268 cm⁻¹ (62% Se and 31% Ta, by kinetic energy) gives −0.26.", "A plate's most nearly longitudinal thickness vibration has a coupling k² of up to 0.6%, with the plate's normal along c. Along it, the static permittivity with the cell held is 8.4, and the stiffness against stretching is 65 GPa. A shear thickness vibration's k² is up to 0.6%, with the normal along (x, y, z) = (0.00, 0.53, 0.85). Its motion is along (x, y, z) = (0.00, 0.82, −0.57), with an e of 0.11 C/m² in size and a stiffness at zero field of 25.2 GPa. The static permittivity along that normal is 8.5.", "In a film that its substrate holds in the plane, the transverse coefficient e₃₁,f, which is the charge on its faces for a stretch in the plane, is up to 0.14 C/m² in size, with the film's normal along (x, y, z) = (0.84, 0.00, 0.55). With that normal, e₃₁,f is −0.14 C/m² for a stretch along (x, y, z) = (−0.54, −0.18, 0.82), against 0.00 for one across that. Of the −0.14, +0.08 comes from the electrons with the atoms held, and −0.22 from the atoms' shifts. The harvesting figure e₃₁,f²/ε is up to 0.26 GPa, with the normal along (x, y, z) = (0.83, 0.00, 0.55), where the film's relative permittivity is 8.7.", "In size, the largest longitudinal d is 3.2 pC/N, along c. The largest voltage coefficient g of a plate with electrodes on its faces, which is d over the free crystal's permittivity, both along its normal, is 43.2 mV m/N, along c. The largest shear coefficient of any cut is 4.4 pC/N in size, with the field along (x, y, z) = (0.00, 0.55, 0.84), and the shear in a plane that contains the field. The hydrostatic coefficient, which is the polarisation that an equal pressure on all sides gives, is 1.6 pC/N in size. For a field along the polar axis, in whichever sense gives the larger result, the least of the three principal strain coefficients is −0.8 pC/N. That is no further from zero than its error of 0.8 pC/N, so its sign isn't settled."]}, "run_times": {"this_property": ["r²SCAN+rVV10 finite-difference Γ-point phonons with their ground state (8 atoms, 108 k-points): 70 s on 16 vCPUs (Intel Xeon).", "r²SCAN DFPT permittivity and Born charges with their ground state (8 atoms, 108 k-points, further k-points of its own for the field's response): 21 s on 16 vCPUs (AMD EPYC).", "r²SCAN+rVV10 single point with Berry-phase polarisation, 5 runs (8 atoms, 6×6×6 k-mesh): 18 to 33 s each on 4 vCPUs (AMD EPYC), summing to 2.4 min.", "Together these used 34 vCPU-minutes."]}}